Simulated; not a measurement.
{"formula": "ScMg3Zn4", "space_group": "I4/mmm", "property": "relaxed structure and formation energy", "method": {"name": "r²SCAN", "program": "dft", "known_error": "On alloys and other crystals with few anions or none in our tests, it missed measured formation enthalpies by 0.05 eV per atom and volumes by 1.5% on average. Its competing phases and elements may have used any of our builds. Put on one zero, their energies agreed within 0.13 meV per atom in nine of ten, but about one magnetic run in fifty ended in another state."}, "notes": ["A learned potential took the relaxation's first steps, and DFT finished it. No distortion of lower symmetry was looked for, except any that an order of spins or orbitals brings, so the crystal may be unstable against one.", "The hull is built from a list of measured and predicted phases of these elements, in the same method. Most of those were relaxed by a learned potential and then loosely by DFT, which in a few left the potential's cell as it was.", "In our tests the cohesive energies of 22 transition metals missed by 0.4 eV per atom on average, and a compound carries its elements' errors in proportion.", "The states at the Fermi level are averaged over about 0.1 eV.", "A label such as Mg1 counts that element's sites, in the structure's order.", "The formation energy is relative to hcp Sc (ferromagnetic in r²SCAN, unlike the real metal; the moments lower that metal by about 40 meV per Sc atom), hcp Mg and hcp Zn.", "Our list of phases has no other structure of this formula, so none was compared."], "values": {"formation_energy_eV_per_atom": -0.178, "energy_above_hull_meV_per_atom": 49, "cohesive_energy_eV_per_atom": 2.06, "band_gap_eV": 0.0, "states_at_fermi_level_per_eV_per_atom": 0.37, "unenhanced_sommerfeld_coefficient_mJ_per_K2_per_mol_of_atoms": 0.88, "density_g_per_cm3": 4.49, "volume_Å3_per_atom": 17.53, "magnetic_order": "none", "dimensions_of_bonding": 3, "is_polar": false, "nearest_neighbours_Å": {"Mg–Zn": 2.83, "Sc–Zn": 2.83}, "neighbours": {"Sc": "8 Zn at 2.83 Å and 6 Mg (2 at 3.26 and 4 at 3.27 Å)", "Mg1": "8 Zn at 2.83 Å, 4 Sc at 3.27 Å and 2 Mg at 3.30 Å", "Mg2": "8 Zn (4 at 2.83 and 4 at 2.85 Å), 1 Sc at 3.26 Å and 5 Mg (4 at 3.27 and 1 at 3.30 Å)", "Zn": "6 Mg (4 at 2.83 and 2 at 2.85 Å), 2 Sc at 2.83 Å and 6 Zn (1 at 3.26, 4 at 3.27 and 1 at 3.29 Å)"}, "lowest_mixture_of_other_formulas": [{"formula": "ScMgZn2", "space_group": "Fm-3m", "share_of_atoms": 0.5, "formation_energy_eV_per_atom": -0.33, "structure_is_from": "the Materials Project"}, {"formula": "MgZn2", "space_group": "P6_3/mmc", "share_of_atoms": 0.375, "formation_energy_eV_per_atom": -0.165, "structure_is_from": "the Materials Project"}, {"formula": "Mg", "share_of_atoms": 0.125}], "energy_above_that_mixture_meV_per_atom": 49}, "structure": {"cell": {"a": 4.626, "c": 13.106}, "sites": [["Sc", "2a", 0, 0, 0], ["Mg", "2b", 0, 0, 0.5], ["Mg", "4e", 0, 0, 0.2484], ["Zn", "8g", 0, 0.5, 0.1245]], "relaxed_in": "r²SCAN", "before_relaxation": {"source": "a calculated one from the Alexandria database", "space_group": "I4/mmm", "cell": {"a": 4.691, "c": 13.123}, "sites": [["Sc", "2a", 0, 0, 0], ["Mg", "2b", 0, 0, 0.5], ["Mg", "4e", 0, 0, 0.2476], ["Zn", "8g", 0, 0.5, 0.1249]]}}, "notes_on_the_results": {"notes": ["No lower state came from starting with parallel or opposed spins."]}, "run_times": {"relaxation_and_ground_state": ["The learned potential PET-MAD, first guess at the structure, which DFT may not use (8 atoms): 10 s on 4 vCPUs (Intel Xeon).", "r²SCAN single point, 9 runs: from 6 s (8 atoms, 256 k-points, light settings) to 16 s (16 atoms, 128 k-points, spin-polarised, light settings) on 4 vCPUs (AMD EPYC), summing to 89 s.", "r²SCAN single point, 2 runs (16 atoms, spin-polarised, light settings): 8 s (128 k-points) and 10 s (144 k-points) on 16 vCPUs (AMD EPYC).", "r²SCAN relaxation (8 atoms, 256 k-points, 4 steps): 13 s on 4 vCPUs (AMD EPYC).", "r²SCAN single point with band energies (8 atoms, 288 k-points, bands at 153 k-points): 14 s on 4 vCPUs (AMD EPYC).", "Together these used 13 vCPU-minutes."]}}